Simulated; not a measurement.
{"material": "monolayer PbI₂ on Ga(010)", "family": "contacts to monolayer semiconductors", "design": {"channel": "PbI2", "contact": "Ga", "face": null}, "system": "monolayer PbI₂ on Ga(010)", "channel": "PbI₂", "contact": "Ga", "contact_structure": "α-gallium", "contact_face": "(010)", "method": "One unstrained sheet on a slab of the contact, relaxed in r²SCAN+rVV10 by our DFT code, with 0.1 eV of Gaussian smearing, from a structure that the learned potential PET-MAD had chosen and relaxed. The Fermi level and the electrostatic potential are from r²SCAN+rVV10 single points in our DFT code. The work of separation is from r²SCAN+rVV10 single points on the whole and its two parts, in our DFT code. The free sheet's HSE06 band edges, from our DFT code, with spin–orbit shifts from HSE06 runs with and without the coupling in our DFT code, are placed by the electrostatic potential at the sheet's innermost atoms. The values are the cells' weighted mean. The contact's top face has distorted and its underside hasn't, so the change in the vacuum level is counted from that top face, with the sheet removed and the contact's atoms left in place. That face's work function is from a single point on each bare slab, in r²SCAN+rVV10 in our DFT code, and wasn't checked against experiment. The check against measurements used spin–orbit shifts from r²SCAN+rVV10 in VASP, and wasn't repeated with the shifts that are used here.", "check_against_measurements": {"summary": "Against published spectra of 18 monolayers on clean conductors (such as those of Bruix et al.), hole barriers were 0.20 eV off (root mean square, and 0.64 at worst), and the change from one channel to another 0.13 eV off, while three monolayer transistors' electron barriers (Xing et al. and Liu et al.) were 0.16 to 0.63 eV under the calculated ones. The change from one contact to another is much less sure: in those spectra it was 0.23 eV off, no better than predicting no change (0.20), and in devices, mostly of thicker flakes that were calculated as one sheet, it was 0.34 eV off against 0.42, a gain that rests on one laboratory's series, with only 5 of 14 large calculated changes measured at half their size or more. One more measured contact gave no result, as its relaxation didn't settle. A later comparison, with one spectrum each of MoSSe, WSSe, PtTe₂, phosphorene, arsenene and PbI₂ (such as that of Sakano et al.), was worse: their hole barriers were 0.38 eV off (0.73 for phosphorene), and a change of channel 0.41 eV, against 0.73 for predicting none. Beyond those, only the dichalcogenides of Mo and W, PtSe₂, InSe and GaSe were compared. The other properties, the metallic compounds and most of the other contacts weren't.", "properties": {"electron barrier": {"bar": "missed, with an error of 0.23 eV in a change of contact in spectra, against 0.20 for predicting no change, though it met the bar in devices and, over all the spectra, for a change of channel", "least_change_taken_as_resolved": "0.45 eV"}, "hole barrier": {"bar": "missed, with an error of 0.23 eV in a change of contact in spectra, against 0.20 for predicting no change, though it met the bar in devices and, over all the spectra, for a change of channel", "least_change_taken_as_resolved": "0.45 eV"}}, "failed": {"a barrier's change between two contacts, against spectra": "an error in a change of 0.23 eV, against a bar of 0.40 and 0.20 for predicting no change, though it beat that against devices"}}, "limits": "This is an ideal, clean and static contact to an undoped sheet, unlike a metal that is evaporated straight onto one. The free sheet's edges are moved rigidly, which leaves out the contact's screening of the gap and the mixing of their states. Barriers read from transistors can be far lower. Only pure Fe, Co and Ni have spin, and no charge density wave is looked for, though a contact's free top layer can relax into one. The sheet can shift one thin slab's work function by up to about 0.3 eV.", "caution": "Some of these results are doubtful; see the notes after them.", "definitions": "The electron barrier is the sheet's conduction edge less the Fermi level, and the hole barrier the Fermi level less its valence edge. The spacing is between the two facing planes of atoms. The work of separation parts the two without letting either relax.", "free_sheet": {"structure": "1T", "lattice_A": [4.556, 4.556], "ionisation_energy_eV": 6.732, "electron_affinity_eV": 4.278}, "values": {"electron_barrier_eV": -0.167, "hole_barrier_eV": 2.621, "work_function_of_slab_underside_eV": 4.826, "work_function_of_bare_top_face_eV": 4.336, "vacuum_level_change_on_adding_sheet_eV": -0.247, "rigid_work_of_separation_J_per_m2": 0.247, "spacing_between_outer_planes_A": 3.341}, "cells": [{"contact_thickness": "6 planes", "contact_strains": [0.0145, 0.0116], "area_A2": 143.79, "weight": 0.5, "values": {"electron_barrier_eV": -0.178, "hole_barrier_eV": 2.632, "work_function_of_slab_underside_eV": 4.792, "work_function_of_bare_top_face_eV": 4.359, "vacuum_level_change_on_adding_sheet_eV": -0.288, "rigid_work_of_separation_J_per_m2": 0.244, "spacing_between_outer_planes_A": 3.372}, "largest_force_eV_per_A": 0.033, "structure_from_learned_potential": {"cell_A": [[4.556, 0.0, 0.0], [0.0, 31.563, 0.0], [0.0, 0.0, 30.827]], "symbols": ["I", "Pb", "I", "I", "Pb", "I", "I", "Pb", "I", "I", "Pb", "I", "I", "Pb", "I", "I", "Pb", "I", "I", "Pb", "I", "I", "Pb", "I", "Ga", "Ga", "Ga", "Ga", "Ga", "Ga", "Ga", "Ga", "Ga", "Ga", "Ga", "Ga", "Ga", "Ga", "Ga", "Ga", "Ga", "Ga", "Ga", "Ga", "Ga", "Ga", "Ga", "Ga", "Ga", "Ga", "Ga", "Ga", "Ga", "Ga", "Ga", "Ga", "Ga", "Ga", "Ga", "Ga", "Ga", "Ga", "Ga", "Ga", "Ga", "Ga", "Ga", "Ga", "Ga", "Ga", "Ga", "Ga", "Ga", "Ga", "Ga", "Ga", "Ga", "Ga", "Ga", "Ga", "Ga", "Ga", "Ga", "Ga", "Ga", "Ga", "Ga", "Ga", "Ga", "Ga", "Ga", "Ga", "Ga", "Ga", "Ga", "Ga", "Ga", "Ga", "Ga", "Ga", "Ga", "Ga", "Ga", "Ga", "Ga", "Ga", "Ga", "Ga"], "positions_A": [[0.957, 13.677, 23.359], [0.895, 15.936, 21.102], [3.161, 14.425, 19.415], [3.168, 17.566, 22.757], [3.141, 19.876, 20.546], [5.419, 18.314, 18.753], [0.854, 21.261, 22.344], [0.811, 23.901, 20.546], [3.097, 22.558, 18.634], [3.089, 25.002, 22.527], [3.103, 27.849, 20.918], [5.393, 26.733, 18.797], [0.834, 28.839, 22.948], [0.857, 31.768, 21.463], [3.108, 30.657, 19.416], [3.128, 32.837, 23.493], [3.194, 35.722, 21.921], [5.482, 34.569, 19.947], [0.921, 37.023, 23.827], [0.946, 39.628, 21.874], [3.228, 38.312, 19.979], [3.225, 41.095, 23.692], [3.226, 43.617, 21.68], [5.527, 42.178, 19.934], [0.586, 0.473, 16.438], [0.382, 4.631, 16.368], [0.43, 8.892, 16.367], [0.62, 13.063, 16.45], [0.231, 17.804, 15.702], [0.289, 22.55, 15.794], [0.207, 27.281, 15.765], [3.949, 29.929, 15.548], [3.456, 2.527, 16.998], [3.609, 6.768, 15.762], [3.511, 10.988, 16.969], [3.952, 15.142, 15.533], [3.969, 20.224, 15.3], [3.957, 24.885, 15.279], [2.821, 0.953, 14.821], [2.64, 4.377, 14.846], [2.688, 9.153, 14.848], [2.857, 12.588, 14.83], [2.483, 17.203, 14.772], [2.501, 22.591, 14.748], [2.454, 27.898, 14.795], [1.59, 30.269, 14.187], [0.677, 2.563, 14.695], [1.32, 6.767, 14.52], [0.743, 10.974, 14.683], [1.6, 14.832, 14.175], [1.753, 19.748, 14.173], [1.738, 25.391, 14.158], [0.0, 29.308, 12.329], [0.0, 2.254, 12.329], [0.0, 6.764, 12.329], [0.0, 11.272, 12.329], [0.0, 15.782, 12.329], [0.0, 20.29, 12.329], [0.0, 24.8, 12.329], [3.053, 27.054, 12.329], [3.053, 31.563, 12.329], [3.053, 4.509, 12.329], [3.053, 9.018, 12.329], [3.053, 13.527, 12.329], [3.053, 18.036, 12.329], [3.053, 22.545, 12.329], [2.278, 29.308, 10.878], [2.278, 2.254, 10.878], [2.278, 6.764, 10.878], [2.278, 11.272, 10.878], [2.278, 15.782, 10.878], [2.278, 20.29, 10.878], [2.278, 24.8, 10.878], [0.775, 27.054, 10.878], [0.775, 31.563, 10.878], [0.775, 4.509, 10.878], [0.775, 9.018, 10.878], [0.775, 13.527, 10.878], [0.775, 18.036, 10.878], [0.775, 22.545, 10.878], [0.0, 27.054, 8.456], [0.0, 31.563, 8.456], [0.0, 4.509, 8.456], [0.0, 9.018, 8.456], [0.0, 13.527, 8.456], [0.0, 18.036, 8.456], [0.0, 22.545, 8.456], [3.053, 24.8, 8.456], [3.053, 29.308, 8.456], [3.053, 2.254, 8.456], [3.053, 6.764, 8.456], [3.053, 11.272, 8.456], [3.053, 15.782, 8.456], [3.053, 20.29, 8.456], [2.278, 27.054, 7.0], [2.278, 31.563, 7.0], [2.278, 4.509, 7.0], [2.278, 9.018, 7.0], [2.278, 13.527, 7.0], [2.278, 18.036, 7.0], [2.278, 22.545, 7.0], [0.775, 24.8, 7.0], [0.775, 29.308, 7.0], [0.775, 2.254, 7.0], [0.775, 6.764, 7.0], [0.775, 11.272, 7.0], [0.775, 15.782, 7.0], [0.775, 20.29, 7.0]]}, "structure_after_dft": {"cell_A": [[4.556, 0.0, 0.0], [0.0, 31.563, 0.0], [0.0, 0.0, 30.827]], "symbols": ["I", "Pb", "I", "I", "Pb", "I", "I", "Pb", "I", "I", "Pb", "I", "I", "Pb", "I", "I", "Pb", "I", "I", "Pb", "I", "I", "Pb", "I", "Ga", "Ga", "Ga", "Ga", "Ga", "Ga", "Ga", "Ga", "Ga", "Ga", "Ga", "Ga", "Ga", "Ga", "Ga", "Ga", "Ga", "Ga", "Ga", "Ga", "Ga", "Ga", "Ga", "Ga", "Ga", "Ga", "Ga", "Ga", "Ga", "Ga", "Ga", "Ga", "Ga", "Ga", "Ga", "Ga", "Ga", "Ga", "Ga", "Ga", "Ga", "Ga", "Ga", "Ga", "Ga", "Ga", "Ga", "Ga", "Ga", "Ga", "Ga", "Ga", "Ga", "Ga", "Ga", "Ga", "Ga", "Ga", "Ga", "Ga", "Ga", "Ga", "Ga", "Ga", "Ga", "Ga", "Ga", "Ga", "Ga", "Ga", "Ga", "Ga", "Ga", "Ga", "Ga", "Ga", "Ga", "Ga", "Ga", "Ga", "Ga", "Ga", "Ga", "Ga"], "positions_A": [[0.97, 13.713, 23.417], [0.878, 15.938, 21.115], [3.131, 14.408, 19.44], [3.138, 17.536, 22.807], [3.146, 19.864, 20.63], [5.424, 18.343, 18.83], [0.86, 21.248, 22.451], [0.851, 23.895, 20.633], [3.129, 22.546, 18.743], [3.129, 25.032, 22.599], [3.117, 27.841, 20.919], [5.406, 26.676, 18.85], [0.848, 28.824, 22.97], [0.86, 31.746, 21.498], [3.107, 30.663, 19.423], [3.131, 32.851, 23.51], [3.247, 35.73, 21.948], [5.551, 34.557, 20.0], [0.983, 37.052, 23.842], [0.966, 39.631, 21.864], [3.235, 38.311, 19.962], [3.238, 41.064, 23.7], [3.24, 43.636, 21.758], [5.551, 42.231, 19.99], [0.672, 0.547, 16.523], [0.496, 4.6, 16.413], [0.506, 8.934, 16.417], [0.656, 12.995, 16.542], [0.349, 17.773, 15.696], [0.39, 22.543, 15.802], [0.361, 27.331, 15.725], [3.966, 30.029, 15.517], [3.472, 2.578, 17.044], [3.832, 6.771, 15.617], [3.467, 10.94, 17.036], [3.96, 15.071, 15.507], [4.003, 20.187, 15.305], [4.019, 24.924, 15.309], [2.837, 1.036, 14.831], [2.715, 4.311, 14.852], [2.721, 9.231, 14.848], [2.84, 12.504, 14.84], [2.603, 17.213, 14.771], [2.615, 22.59, 14.776], [2.615, 27.884, 14.785], [1.63, 30.298, 14.219], [0.641, 2.582, 14.68], [1.545, 6.77, 14.406], [0.644, 10.961, 14.683], [1.624, 14.794, 14.214], [1.767, 19.819, 14.172], [1.777, 25.306, 14.158], [0.0, 29.308, 12.317], [0.0, 2.254, 12.317], [0.0, 6.764, 12.317], [0.0, 11.272, 12.317], [0.0, 15.782, 12.317], [0.0, 20.29, 12.317], [0.0, 24.8, 12.317], [3.053, 27.054, 12.317], [3.053, 31.563, 12.317], [3.053, 4.509, 12.317], [3.053, 9.018, 12.317], [3.053, 13.527, 12.317], [3.053, 18.036, 12.317], [3.053, 22.545, 12.317], [2.278, 29.308, 10.878], [2.278, 2.254, 10.878], [2.278, 6.764, 10.878], [2.278, 11.272, 10.878], [2.278, 15.782, 10.878], [2.278, 20.29, 10.878], [2.278, 24.8, 10.878], [0.775, 27.054, 10.878], [0.775, 31.563, 10.878], [0.775, 4.509, 10.878], [0.775, 9.018, 10.878], [0.775, 13.527, 10.878], [0.775, 18.036, 10.878], [0.775, 22.545, 10.878], [0.0, 27.054, 8.458], [0.0, 31.563, 8.458], [0.0, 4.509, 8.458], [0.0, 9.018, 8.458], [0.0, 13.527, 8.458], [0.0, 18.036, 8.458], [0.0, 22.545, 8.458], [3.053, 24.8, 8.458], [3.053, 29.308, 8.458], [3.053, 2.254, 8.458], [3.053, 6.764, 8.458], [3.053, 11.272, 8.458], [3.053, 15.782, 8.458], [3.053, 20.29, 8.458], [2.278, 27.054, 6.926], [2.278, 31.563, 6.926], [2.278, 4.509, 6.926], [2.278, 9.018, 6.926], [2.278, 13.527, 6.926], [2.278, 18.036, 6.926], [2.278, 22.545, 6.926], [0.775, 24.8, 6.926], [0.775, 29.308, 6.926], [0.775, 2.254, 6.926], [0.775, 6.764, 6.926], [0.775, 11.272, 6.926], [0.775, 15.782, 6.926], [0.775, 20.29, 6.926]]}}, {"contact_thickness": "8 planes", "contact_strains": [0.0145, 0.0116], "area_A2": 143.79, "weight": 0.5, "values": {"electron_barrier_eV": -0.155, "hole_barrier_eV": 2.609, "work_function_of_slab_underside_eV": 4.859, "work_function_of_bare_top_face_eV": 4.313, "vacuum_level_change_on_adding_sheet_eV": -0.206, "rigid_work_of_separation_J_per_m2": 0.25, "spacing_between_outer_planes_A": 3.31}, "largest_force_eV_per_A": 0.024, "structure_from_learned_potential": {"cell_A": [[4.556, 0.0, 0.0], [0.0, 31.563, 0.0], [0.0, 0.0, 34.272]], "symbols": ["I", "Pb", "I", "I", "Pb", "I", "I", "Pb", "I", "I", "Pb", "I", "I", "Pb", "I", "I", "Pb", "I", "I", "Pb", "I", "I", "Pb", "I", "Ga", "Ga", "Ga", "Ga", "Ga", "Ga", "Ga", "Ga", "Ga", "Ga", "Ga", "Ga", "Ga", "Ga", "Ga", "Ga", "Ga", "Ga", "Ga", "Ga", "Ga", "Ga", "Ga", "Ga", "Ga", "Ga", "Ga", "Ga", "Ga", "Ga", "Ga", "Ga", "Ga", "Ga", "Ga", "Ga", "Ga", "Ga", "Ga", "Ga", "Ga", "Ga", "Ga", "Ga", "Ga", "Ga", "Ga", "Ga", "Ga", "Ga", "Ga", "Ga", "Ga", "Ga", "Ga", "Ga", "Ga", "Ga", "Ga", "Ga", "Ga", "Ga", "Ga", "Ga", "Ga", "Ga", "Ga", "Ga", "Ga", "Ga", "Ga", "Ga", "Ga", "Ga", "Ga", "Ga", "Ga", "Ga", "Ga", "Ga", "Ga", "Ga", "Ga", "Ga", "Ga", "Ga", "Ga", "Ga", "Ga", "Ga", "Ga", "Ga", "Ga", "Ga", "Ga", "Ga", "Ga", "Ga", "Ga", "Ga", "Ga", "Ga", "Ga", "Ga", "Ga", "Ga", "Ga", "Ga", "Ga", "Ga", "Ga", "Ga"], "positions_A": [[4.939, 16.87, 27.04], [4.848, 19.681, 25.366], [7.114, 18.458, 23.455], [7.122, 20.976, 27.272], [7.117, 23.58, 25.318], [9.404, 22.27, 23.41], [4.844, 24.946, 27.199], [4.87, 27.564, 25.303], [7.128, 26.207, 23.491], [7.156, 29.07, 27.086], [7.238, 31.489, 24.99], [9.534, 30.073, 23.217], [4.979, 33.028, 26.73], [5.04, 35.429, 24.594], [7.289, 33.947, 22.741], [7.327, 36.84, 26.382], [7.388, 39.411, 24.46], [9.723, 38.0, 22.611], [5.122, 40.597, 26.41], [4.994, 43.36, 24.715], [7.243, 42.178, 22.644], [7.259, 44.448, 26.701], [7.216, 47.284, 25.056], [9.524, 46.101, 23.029], [-0.275, -0.508, 19.548], [-0.233, 4.33, 19.525], [-0.207, 9.131, 19.582], [-0.283, 13.999, 19.55], [0.027, 18.247, 20.348], [-0.309, 22.552, 19.544], [0.05, 26.871, 20.364], [2.882, 28.931, 20.258], [3.207, 1.89, 19.544], [3.178, 6.741, 19.566], [3.202, 11.583, 19.542], [2.904, 16.181, 20.123], [2.923, 20.353, 20.115], [2.959, 24.761, 20.076], [2.018, -0.538, 18.309], [2.042, 4.384, 18.385], [2.075, 9.173, 18.402], [2.012, 14.044, 18.314], [2.43, 18.262, 18.47], [1.998, 22.555, 18.332], [2.468, 26.908, 18.486], [0.577, 28.755, 18.462], [0.934, 1.91, 18.396], [0.896, 6.787, 18.4], [0.923, 11.602, 18.401], [0.616, 16.326, 18.457], [0.661, 20.236, 18.508], [0.706, 24.889, 18.51], [0.0, 29.308, 16.063], [0.0, 2.254, 16.063], [0.0, 6.764, 16.063], [0.0, 11.272, 16.063], [0.0, 15.782, 16.063], [0.0, 20.29, 16.063], [0.0, 24.8, 16.063], [3.053, 27.054, 16.063], [3.053, 31.563, 16.063], [3.053, 4.509, 16.063], [3.053, 9.018, 16.063], [3.053, 13.527, 16.063], [3.053, 18.036, 16.063], [3.053, 22.545, 16.063], [2.278, 29.308, 14.656], [2.278, 2.254, 14.656], [2.278, 6.764, 14.656], [2.278, 11.272, 14.656], [2.278, 15.782, 14.656], [2.278, 20.29, 14.656], [2.278, 24.8, 14.656], [0.775, 27.054, 14.656], [0.775, 31.563, 14.656], [0.775, 4.509, 14.656], [0.775, 9.018, 14.656], [0.775, 13.527, 14.656], [0.775, 18.036, 14.656], [0.775, 22.545, 14.656], [0.0, 27.054, 12.279], [0.0, 31.563, 12.279], [0.0, 4.509, 12.279], [0.0, 9.018, 12.279], [0.0, 13.527, 12.279], [0.0, 18.036, 12.279], [0.0, 22.545, 12.279], [3.053, 24.8, 12.279], [3.053, 29.308, 12.279], [3.053, 2.254, 12.279], [3.053, 6.764, 12.279], [3.053, 11.272, 12.279], [3.053, 15.782, 12.279], [3.053, 20.29, 12.279], [2.278, 27.054, 10.871], [2.278, 31.563, 10.871], [2.278, 4.509, 10.871], [2.278, 9.018, 10.871], [2.278, 13.527, 10.871], [2.278, 18.036, 10.871], [2.278, 22.545, 10.871], [0.775, 24.8, 10.871], [0.775, 29.308, 10.871], [0.775, 2.254, 10.871], [0.775, 6.764, 10.871], [0.775, 11.272, 10.871], [0.775, 15.782, 10.871], [0.775, 20.29, 10.871], [0.0, 24.8, 8.458], [0.0, 29.308, 8.458], [0.0, 2.254, 8.458], [0.0, 6.764, 8.458], [0.0, 11.272, 8.458], [0.0, 15.782, 8.458], [0.0, 20.29, 8.458], [3.053, 22.545, 8.458], [3.053, 27.054, 8.458], [3.053, 0.0, 8.458], [3.053, 4.509, 8.458], [3.053, 9.018, 8.458], [3.053, 13.527, 8.458], [3.053, 18.036, 8.458], [2.278, 24.8, 7.0], [2.278, 29.308, 7.0], [2.278, 2.254, 7.0], [2.278, 6.764, 7.0], [2.278, 11.272, 7.0], [2.278, 15.782, 7.0], [2.278, 20.29, 7.0], [0.775, 22.545, 7.0], [0.775, 27.054, 7.0], [0.775, 0.0, 7.0], [0.775, 4.509, 7.0], [0.775, 9.018, 7.0], [0.775, 13.527, 7.0], [0.775, 18.036, 7.0]]}, "structure_after_dft": {"cell_A": [[4.556, 0.0, 0.0], [0.0, 31.563, 0.0], [0.0, 0.0, 34.272]], "symbols": ["I", "Pb", "I", "I", "Pb", "I", "I", "Pb", "I", "I", "Pb", "I", "I", "Pb", "I", "I", "Pb", "I", "I", "Pb", "I", "I", "Pb", "I", "Ga", "Ga", "Ga", "Ga", "Ga", "Ga", "Ga", "Ga", "Ga", "Ga", "Ga", "Ga", "Ga", "Ga", "Ga", "Ga", "Ga", "Ga", "Ga", "Ga", "Ga", "Ga", "Ga", "Ga", "Ga", "Ga", "Ga", "Ga", "Ga", "Ga", "Ga", "Ga", "Ga", "Ga", "Ga", "Ga", "Ga", "Ga", "Ga", "Ga", "Ga", "Ga", "Ga", "Ga", "Ga", "Ga", "Ga", "Ga", "Ga", "Ga", "Ga", "Ga", "Ga", "Ga", "Ga", "Ga", "Ga", "Ga", "Ga", "Ga", "Ga", "Ga", "Ga", "Ga", "Ga", "Ga", "Ga", "Ga", "Ga", "Ga", "Ga", "Ga", "Ga", "Ga", "Ga", "Ga", "Ga", "Ga", "Ga", "Ga", "Ga", "Ga", "Ga", "Ga", "Ga", "Ga", "Ga", "Ga", "Ga", "Ga", "Ga", "Ga", "Ga", "Ga", "Ga", "Ga", "Ga", "Ga", "Ga", "Ga", "Ga", "Ga", "Ga", "Ga", "Ga", "Ga", "Ga", "Ga", "Ga", "Ga", "Ga", "Ga"], "positions_A": [[4.878, 16.808, 27.196], [4.78, 19.732, 25.709], [7.034, 18.587, 23.751], [7.042, 21.048, 27.605], [7.061, 23.636, 25.629], [9.348, 22.32, 23.725], [4.789, 25.059, 27.474], [4.791, 27.642, 25.547], [7.04, 26.244, 23.771], [7.062, 29.286, 27.201], [7.144, 31.508, 24.892], [9.434, 29.975, 23.224], [4.878, 33.119, 26.571], [4.901, 35.412, 24.359], [7.168, 33.884, 22.583], [7.182, 36.826, 26.162], [7.216, 39.442, 24.308], [9.514, 38.066, 22.431], [4.944, 40.606, 26.252], [4.905, 43.406, 24.57], [7.172, 42.224, 22.536], [7.176, 44.382, 26.629], [7.152, 47.304, 25.164], [9.455, 46.242, 23.066], [-0.623, -1.066, 19.439], [-0.442, 3.987, 19.308], [-0.446, 9.503, 19.296], [-0.608, 14.574, 19.44], [-0.0, 18.453, 20.652], [-0.464, 22.522, 19.45], [-0.035, 26.599, 20.652], [2.592, 28.503, 20.383], [3.194, 1.354, 19.333], [3.1, 6.746, 19.411], [3.183, 12.158, 19.322], [2.603, 16.578, 20.35], [2.74, 20.422, 20.291], [2.746, 24.639, 20.234], [1.649, -0.849, 18.16], [1.878, 4.447, 18.332], [1.874, 9.06, 18.322], [1.661, 14.352, 18.17], [2.622, 18.475, 18.442], [1.832, 22.536, 18.279], [2.572, 26.638, 18.441], [0.402, 28.278, 18.461], [0.948, 1.92, 18.408], [0.786, 6.754, 18.428], [0.934, 11.578, 18.42], [0.446, 16.792, 18.451], [0.562, 20.198, 18.547], [0.555, 24.864, 18.546], [0.0, 29.308, 16.072], [0.0, 2.254, 16.072], [0.0, 6.764, 16.072], [0.0, 11.272, 16.072], [0.0, 15.782, 16.072], [0.0, 20.29, 16.072], [0.0, 24.8, 16.072], [3.053, 27.054, 16.072], [3.053, 31.563, 16.072], [3.053, 4.509, 16.072], [3.053, 9.018, 16.072], [3.053, 13.527, 16.072], [3.053, 18.036, 16.072], [3.053, 22.545, 16.072], [2.278, 29.308, 14.666], [2.278, 2.254, 14.666], [2.278, 6.764, 14.666], [2.278, 11.272, 14.666], [2.278, 15.782, 14.666], [2.278, 20.29, 14.666], [2.278, 24.8, 14.666], [0.775, 27.054, 14.666], [0.775, 31.563, 14.666], [0.775, 4.509, 14.666], [0.775, 9.018, 14.666], [0.775, 13.527, 14.666], [0.775, 18.036, 14.666], [0.775, 22.545, 14.666], [0.0, 27.054, 12.281], [0.0, 31.563, 12.281], [0.0, 4.509, 12.281], [0.0, 9.018, 12.281], [0.0, 13.527, 12.281], [0.0, 18.036, 12.281], [0.0, 22.545, 12.281], [3.053, 24.8, 12.281], [3.053, 29.308, 12.281], [3.053, 2.254, 12.281], [3.053, 6.764, 12.281], [3.053, 11.272, 12.281], [3.053, 15.782, 12.281], [3.053, 20.29, 12.281], [2.278, 27.054, 10.874], [2.278, 31.563, 10.874], [2.278, 4.509, 10.874], [2.278, 9.018, 10.874], [2.278, 13.527, 10.874], [2.278, 18.036, 10.874], [2.278, 22.545, 10.874], [0.775, 24.8, 10.874], [0.775, 29.308, 10.874], [0.775, 2.254, 10.874], [0.775, 6.764, 10.874], [0.775, 11.272, 10.874], [0.775, 15.782, 10.874], [0.775, 20.29, 10.874], [0.0, 24.8, 8.466], [0.0, 29.308, 8.466], [0.0, 2.254, 8.466], [0.0, 6.764, 8.466], [0.0, 11.272, 8.466], [0.0, 15.782, 8.466], [0.0, 20.29, 8.466], [3.053, 22.545, 8.466], [3.053, 27.054, 8.466], [3.053, 0.0, 8.466], [3.053, 4.509, 8.466], [3.053, 9.018, 8.466], [3.053, 13.527, 8.466], [3.053, 18.036, 8.466], [2.278, 24.8, 6.927], [2.278, 29.308, 6.927], [2.278, 2.254, 6.927], [2.278, 6.764, 6.927], [2.278, 11.272, 6.927], [2.278, 15.782, 6.927], [2.278, 20.29, 6.927], [0.775, 22.545, 6.927], [0.775, 27.054, 6.927], [0.775, 0.0, 6.927], [0.775, 4.509, 6.927], [0.775, 9.018, 6.927], [0.775, 13.527, 6.927], [0.775, 18.036, 6.927]]}}], "notes_on_the_results": {"notes": ["in the first cell, the contact's top atoms have rearranged, by up to 1.23 Å over the learned potential's relaxation and DFT's, while the slab's underside was held flat, so the barriers include any change that this makes in the contact", "in the first cell, the contact's top layer has slid 0.6 Å out of its crystal's stacking, so the barriers include any change that this makes in the contact", "in the first cell, the atoms of the sheet's lowest plane lie from 2.71 to 3.97 Å over the contact's top plane, and the barriers are means over places that differ by up to 0.16 eV", "in the second cell, the contact's top atoms have rearranged, by up to 1.13 Å over the learned potential's relaxation and DFT's, while the slab's underside was held flat, so the barriers include any change that this makes in the contact", "in the second cell, the atoms of the sheet's lowest plane lie from 2.61 to 3.95 Å over the contact's top plane, and the barriers are means over places that differ by up to 0.15 eV", "a negative electron barrier means that there is none, and its size is overstated, by up to 0.62 eV, since in the slab's own method, which has no spin–orbit coupling, that band begins to fill so much later"]}, "run_times": ["starting structure from the learned potential PET-MAD, 2 runs (108 to 136 atoms): 125 to 129 s each on 16 vCPUs (Intel Xeon).", "r²SCAN+rVV10 relaxation in our DFT code, 3 runs (108 to 136 atoms): 1,382 to 5,697 s each on 60 vCPUs (AMD EPYC, Intel Xeon).", "r²SCAN+rVV10 single point in our DFT code, 2 runs (108 to 136 atoms): 348 to 784 s each on 60 vCPUs (AMD EPYC, Intel Xeon).", "r²SCAN+rVV10 single points on the whole and its two parts in our DFT code, 2 runs (108 to 136 atoms): 570 to 611 s each on 60 vCPUs (AMD EPYC).", "single point in r²SCAN+rVV10, in our DFT code, 2 runs (84 to 112 atoms): 262 to 394 s each on 32 vCPUs (Intel Xeon).", "HSE06 run on the free sheet of PbI₂ for its spin–orbit shifts, without the coupling, started from r²SCAN, in our DFT code (3 atoms): 760 s on 16 vCPUs (Intel Xeon).", "HSE06 run on the free sheet of PbI₂ for its spin–orbit shifts, with the coupling, started from r²SCAN, in our DFT code (3 atoms): 3,174 s on 16 vCPUs (Intel Xeon)."]}